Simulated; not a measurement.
{"material": "amorphous SiO₂/largely crystalline HfO₂ with an oxide layer of 50% Ge and 50% Ra", "family": "dipole layers between amorphous silica and largely crystalline hafnia", "design": {"dopant": "Ra", "codopant": "Ge", "share": 50}, "added_cations_1e14_per_cm2": {"Ge": 3.63, "Ra": 3.63}, "method": "Learned potentials made this structure. NEP89 quenched the two films, and PET-MAD relaxed them, and then, with every mass set to 25 u, melted the middle of the stack at 5000 K, held it at 3200 K for 4.5 ps, cooled it to 1400 K in 9 ps and then to 100 K, and relaxed it. r²SCAN at 500 eV (PAW, Γ point, dipole correction) then relaxed it for up to 12 steps, towards 0.12 eV/Å. Atoms tagged 0 stayed where the potentials put them, and those tagged 2 moved as one body. The undoped stacks' and crystalline oxides' values were calculated beforehand in the DFT code, with the same PAW files. A threshold shift is the vacuum step of a blank, which is the same stack with a layer of HfO₂, less this stack's.", "check_against_measurements": "This method missed its check: for six elements, differences between mean shifts were 0.32 V off, where 0.25 was allowed and predicting no change gives 0.44. That supports a large change's direction, and not its size. The other quantities are unchecked. No measured shift was compared for Ge. No measured shift was compared for Ra.", "limits": "There is no silicon channel, gate metal or fixed charge, and the layer was put at the interface by hand. The potentials have no explicit long-range electrostatics. PET-MAD's energies favour large dipoles more than r²SCAN's do, so it probably exaggerates differences between layers. The slab's free faces can set its gap. The melt's height is fixed by an assumed volume for each oxide, which the added thickness mostly repeats.", "note": "This is one small glass. Its step scatters from glass to glass by 0.6 to 1.2 V, depending on the layer, so only the mean of many is a prediction. A state's shares are as the DFT code divides it among the atoms, and another division would give other shares.", "zero_of_the_shifts": "The blank only adds HfO₂ to HfO₂, which should shift nothing, yet its vacuum step lies 0.26 ± 0.05 V from that of the stack with no layer, for an unknown cause. So the zero of these shifts is unsure by about that much, and those from the blank were mostly more negative than the measured ones.", "threshold_shift_of_all_cells_V": {"mean": -0.895, "standard_error": 0.082, "cells": 118, "mean_from_the_stack_with_no_layer": -0.644}, "r2SCAN": {"vacuum_step_hafnia_less_silica_eV": -0.597, "slab_gap_eV": 4.02, "highest_filled_state_shares": {"O": 0.95, "Si": 0.0, "Hf": 0.05, "Ra": 0.0, "Ge": 0.0}, "lowest_empty_state_shares": {"O": 0.65, "Si": 0.06, "Hf": 0.03, "Ra": 0.16, "Ge": 0.1}, "threshold_shift_V": -0.693, "largest_force_left_eV_per_angstrom": 0.156, "dopants": {"Ge": {"effective_coordination_number": 4.29, "oxygen_bond_angstrom": 1.802, "share_of_its_oxygens_on_Si": 0.21, "share_of_its_oxygens_on_Hf": 0.43}, "Ra": {"effective_coordination_number": 5.42, "oxygen_bond_angstrom": 2.787, "share_of_its_oxygens_on_Si": 0.22, "share_of_its_oxygens_on_Hf": 0.5}}, "Si_O_Si_bridges": 47, "oxygens_on_one_Si": 3, "O_O_bonds": 0}, "structure_from_the_learned_potentials": {"cell_angstrom": [10.5, 10.5, 30.0], "elements": "O Si O Si O O O Si Si Si Si O O O O O O O Si O O O O O O O O Si Si O O O Si Si Si Si O O O O O Si O Si Si O O Si O O O Si Si Si O O Si O O O O O O O O O O Si Si O O Si O O O Hf Hf O O O O Hf Hf O O Hf O O O Hf Hf O Hf O O O O O O Hf Hf Hf O Hf Hf O O O O O O O O O Hf Hf Hf O O O O Hf Hf O O O Hf O O Hf O Hf Hf O Hf O O O O Hf O O O O Ra Ge O Ra O O O O Ra O O O O O Ge Ra Ge O O Ge", "tags": "00011100100010000111001100100010110000110000111000011111110011111011111012211122112222122111112111222211121111111112222122222211112121212212222211111111111111111111", "positions_angstrom": [[5.39, 8.342, 6.05], [2.246, 3.444, 6.134], [2.34, 6.485, 8.118], [2.347, 8.82, 11.781], [9.078, 5.304, 10.909], [8.082, 2.398, 14.788], [1.194, 2.421, 5.417], [0.856, 8.887, 6.633], [7.68, 4.771, 10.297], [4.861, 2.137, 6.749], [2.404, 6.354, 6.489], [0.125, 1.775, 7.742], [7.582, 8.17, 9.294], [1.341, 10.381, 6.195], [5.27, 7.155, 8.366], [6.27, 3.005, 6.761], [5.158, 4.375, 8.609], [3.207, 3.991, 10.176], [1.899, 1.283, 11.367], [5.326, 6.723, 13.101], [3.773, 2.955, 5.842], [7.704, 4.504, 8.644], [9.009, 10.041, 12.872], [3.346, 5.086, 12.67], [3.962, 6.274, 6.12], [1.108, 8.76, 8.23], [2.429, 8.071, 10.362], [6.443, 4.4, 7.613], [5.823, 9.786, 6.664], [7.312, 9.922, 6.075], [9.845, 9.378, 10.386], [1.628, 7.661, 5.894], [3.736, 6.483, 13.389], [6.34, 2.532, 11.758], [0.986, 2.712, 8.722], [5.941, 8.342, 9.222], [6.418, 5.698, 6.621], [5.719, 9.681, 8.293], [2.777, 10.405, 11.597], [0.83, 8.873, 12.411], [4.353, 1.982, 8.3], [0.433, 1.247, 6.238], [5.031, 0.62, 6.19], [8.786, 10.09, 6.628], [10.238, 9.944, 11.846], [5.322, 8.166, 10.719], [3.132, 7.917, 12.863], [1.553, 7.498, 9.132], [9.752, 8.802, 6.365], [9.444, 0.815, 5.776], [1.853, 4.984, 5.799], [2.564, 4.106, 11.657], [0.074, 5.16, 10.373], [6.167, 7.232, 11.78], [0.403, 0.916, 11.862], [2.454, 2.562, 12.244], [7.383, 10.092, 12.46], [5.12, 2.428, 10.701], [0.121, 3.906, 9.369], [8.699, 10.322, 8.243], [7.49, 10.256, 10.757], [6.66, 5.905, 10.949], [5.957, 3.577, 12.951], [0.363, 6.604, 9.733], [1.733, 1.76, 9.831], [2.088, 3.343, 7.733], [1.106, 4.804, 11.568], [8.408, 9.548, 9.63], [4.426, 3.173, 9.426], [7.509, 3.282, 10.924], [6.689, 1.132, 12.485], [5.295, 6.881, 6.764], [5.895, 9.268, 18.798], [7.754, 0.562, 24.579], [7.426, 9.312, 22.766], [4.628, 5.833, 20.432], [7.368, 0.583, 19.004], [0.764, 7.512, 20.9], [10.195, 0.567, 24.528], [4.897, 9.318, 22.57], [5.942, 5.803, 18.946], [2.064, 4.131, 19.262], [1.064, 4.062, 23.055], [2.503, 4.061, 24.581], [4.944, 7.566, 24.528], [8.9, 5.812, 24.155], [8.763, 4.02, 20.719], [7.754, 4.062, 24.583], [2.177, 2.312, 22.767], [9.914, 2.283, 20.431], [7.334, 7.522, 19.199], [3.55, 0.453, 20.325], [7.279, 4.026, 19.296], [6.097, 0.559, 20.858], [2.504, 0.561, 24.581], [8.537, 2.334, 18.822], [8.746, 7.58, 20.701], [0.784, 0.632, 20.873], [7.426, 2.313, 22.768], [3.648, 5.811, 24.156], [3.649, 9.31, 24.155], [6.314, 4.063, 23.056], [7.338, 4.123, 17.251], [9.825, 5.801, 20.491], [9.914, 9.325, 20.415], [2.176, 9.312, 22.766], [3.516, 4.062, 20.729], [6.05, 7.575, 20.882], [0.638, 5.77, 18.935], [0.795, 4.038, 20.886], [0.734, 2.357, 18.795], [5.992, 4.069, 20.908], [6.002, 2.287, 18.95], [5.361, 4.556, 15.555], [4.642, 2.322, 20.412], [1.063, 0.562, 23.055], [8.9, 2.312, 24.156], [10.195, 4.067, 24.525], [10.149, 2.319, 22.571], [8.454, 5.814, 18.94], [7.755, 7.562, 24.58], [1.064, 7.562, 23.053], [8.899, 9.312, 24.155], [2.504, 7.56, 24.579], [10.148, 9.321, 22.569], [10.147, 5.821, 22.57], [4.839, 9.377, 20.508], [0.966, 9.33, 19.014], [8.771, 0.543, 20.547], [1.866, 7.432, 19.142], [2.176, 5.81, 22.766], [2.017, 0.686, 19.015], [6.313, 7.562, 23.055], [2.883, 0.193, 17.323], [6.313, 0.561, 23.054], [3.294, 6.387, 14.947], [7.426, 5.811, 22.769], [10.195, 7.567, 24.526], [3.521, 7.888, 20.219], [3.649, 2.311, 24.157], [4.899, 2.318, 22.572], [4.944, 4.066, 24.528], [4.945, 0.564, 24.527], [4.897, 5.821, 22.571], [3.461, 2.511, 16.112], [6.596, 3.544, 14.571], [3.252, 2.494, 18.806], [9.775, 3.688, 16.523], [0.325, 6.05, 15.381], [6.909, 7.137, 16.748], [2.042, 4.517, 16.926], [7.358, 0.387, 16.883], [4.524, 8.805, 16.476], [8.488, 9.224, 18.829], [7.694, 5.081, 14.846], [7.198, 8.334, 12.423], [3.183, 5.809, 19.004], [5.694, 1.947, 15.116], [1.889, 6.087, 16.103], [8.844, 7.686, 14.749], [7.127, 0.929, 15.265], [2.177, 7.518, 17.09], [6.991, 9.992, 14.239], [6.686, 5.458, 16.36]]}, "structure_after_r2SCAN": {"cell_angstrom": [10.5, 10.5, 30.0], "elements": "O Si O Si O O O Si Si Si Si O O O O O O O Si O O O O O O O O Si Si O O O Si Si Si Si O O O O O Si O Si Si O O Si O O O Si Si Si O O Si O O O O O O O O O O Si Si O O Si O O O Hf Hf O O O O Hf Hf O O Hf O O O Hf Hf O Hf O O O O O O Hf Hf Hf O Hf Hf O O O O O O O O O Hf Hf Hf O O O O Hf Hf O O O Hf O O Hf O Hf Hf O Hf O O O O Hf O O O O Ra Ge O Ra O O O O Ra O O O O O Ge Ra Ge O O Ge", "tags": "00011100100010000111001100100010110000110000111000011111110011111011111012211122112222122111112111222211121111111112222122222211112121212212222211111111111111111111", "positions_angstrom": [[5.39, 8.342, 6.05], [2.246, 3.444, 6.134], [2.34, 6.485, 8.118], [2.342, 8.843, 11.773], [9.063, 5.279, 10.897], [8.121, 2.336, 14.528], [1.194, 2.421, 5.417], [0.856, 8.887, 6.633], [7.659, 4.754, 10.3], [4.861, 2.137, 6.749], [2.404, 6.354, 6.489], [0.125, 1.775, 7.742], [7.585, 8.167, 9.266], [1.341, 10.381, 6.195], [5.27, 7.155, 8.366], [6.27, 3.005, 6.761], [5.158, 4.375, 8.609], [3.131, 3.992, 10.079], [1.905, 1.297, 11.35], [5.374, 6.754, 13.031], [3.773, 2.955, 5.842], [7.704, 4.504, 8.644], [8.99, 10.104, 12.854], [3.411, 5.146, 12.467], [3.962, 6.274, 6.12], [1.108, 8.76, 8.23], [2.418, 8.089, 10.35], [6.443, 4.4, 7.613], [5.823, 9.786, 6.664], [7.312, 9.922, 6.075], [9.845, 9.392, 10.389], [1.628, 7.661, 5.894], [3.796, 6.492, 13.271], [6.272, 2.541, 11.794], [0.986, 2.712, 8.722], [5.941, 8.342, 9.222], [6.418, 5.698, 6.621], [5.719, 9.681, 8.293], [2.789, 10.429, 11.592], [0.831, 8.911, 12.403], [4.353, 1.982, 8.3], [0.433, 1.247, 6.238], [5.031, 0.62, 6.19], [8.786, 10.09, 6.628], [10.226, 9.978, 11.852], [5.322, 8.185, 10.706], [3.167, 7.945, 12.814], [1.553, 7.498, 9.132], [9.752, 8.802, 6.365], [9.444, 0.815, 5.776], [1.853, 4.984, 5.799], [2.555, 4.129, 11.584], [0.059, 5.159, 10.372], [6.212, 7.248, 11.731], [0.416, 0.945, 11.864], [2.457, 2.595, 12.206], [7.363, 10.082, 12.432], [5.046, 2.481, 10.72], [0.121, 3.906, 9.369], [8.699, 10.322, 8.243], [7.48, 10.263, 10.721], [6.653, 5.917, 10.884], [5.878, 3.526, 13.016], [0.361, 6.599, 9.725], [1.73, 1.744, 9.808], [2.088, 3.343, 7.733], [1.082, 4.801, 11.569], [8.409, 9.544, 9.629], [4.401, 3.183, 9.416], [7.443, 3.287, 10.94], [6.591, 1.092, 12.406], [5.295, 6.881, 6.764], [6.117, 9.141, 18.49], [7.952, 0.394, 24.237], [7.624, 9.144, 22.423], [4.835, 5.637, 20.062], [7.582, 0.407, 18.716], [0.963, 7.356, 20.596], [10.393, 0.399, 24.186], [5.096, 9.15, 22.227], [6.049, 5.529, 18.419], [2.258, 3.959, 18.887], [1.262, 3.894, 22.712], [2.701, 3.892, 24.239], [5.142, 7.398, 24.185], [9.098, 5.644, 23.812], [8.988, 3.84, 20.421], [7.952, 3.894, 24.241], [2.375, 2.144, 22.424], [10.15, 2.116, 20.092], [7.55, 7.428, 18.848], [3.768, 0.246, 19.881], [7.517, 3.779, 18.995], [6.289, 0.371, 20.561], [2.702, 0.393, 24.238], [8.759, 2.154, 18.527], [8.969, 7.443, 20.367], [1.009, 0.494, 20.536], [7.624, 2.145, 22.425], [3.847, 5.643, 23.813], [3.848, 9.142, 23.812], [6.512, 3.895, 22.713], [7.534, 3.918, 16.977], [10.004, 5.647, 20.16], [10.14, 9.171, 20.087], [2.374, 9.144, 22.424], [3.726, 3.89, 20.374], [6.257, 7.347, 20.501], [0.805, 5.644, 18.612], [1.016, 3.864, 20.536], [0.919, 2.204, 18.413], [6.196, 3.951, 20.562], [6.227, 2.086, 18.678], [5.357, 4.498, 15.628], [4.812, 2.135, 20.053], [1.261, 0.394, 22.713], [9.098, 2.144, 23.814], [10.393, 3.899, 24.182], [10.347, 2.151, 22.228], [8.575, 5.642, 18.674], [7.953, 7.394, 24.238], [1.262, 7.394, 22.71], [9.097, 9.144, 23.813], [2.702, 7.392, 24.236], [10.346, 9.153, 22.226], [10.346, 5.653, 22.227], [5.038, 9.202, 20.174], [1.179, 9.18, 18.704], [8.987, 0.373, 20.247], [2.066, 7.28, 18.863], [2.374, 5.642, 22.424], [2.204, 0.554, 18.596], [6.512, 7.394, 22.712], [2.928, 0.101, 16.855], [6.511, 0.393, 22.712], [3.423, 6.316, 14.807], [7.625, 5.643, 22.426], [10.393, 7.399, 24.183], [3.739, 7.704, 19.926], [3.847, 2.143, 23.814], [5.097, 2.15, 22.23], [5.142, 3.898, 24.185], [5.143, 0.395, 24.184], [5.096, 5.652, 22.228], [3.38, 2.392, 15.555], [6.641, 3.56, 14.626], [3.447, 2.328, 18.459], [9.941, 3.572, 16.156], [0.482, 5.98, 15.116], [7.076, 7.086, 16.654], [2.169, 4.4, 16.652], [7.661, 0.248, 16.639], [4.716, 8.782, 16.104], [8.73, 9.068, 18.506], [7.645, 5.09, 14.786], [7.284, 8.309, 12.322], [3.358, 5.651, 18.698], [5.789, 1.924, 15.226], [2.007, 6.001, 15.907], [8.903, 7.539, 14.65], [7.212, 0.91, 15.122], [2.329, 7.438, 16.852], [6.891, 9.948, 14.125], [6.648, 5.371, 16.505]]}, "run_times": ["melt and quench of 2 cells with the learned potential PET-MAD, 64 runs (164 atoms): 2,034 to 4,594 s each on 4 vCPUs (AMD EPYC, Intel Xeon).", "r²SCAN relaxation, 128 runs (164 atoms): 271 to 3,019 s each on 16 vCPUs (AMD EPYC, Intel Xeon).", "HSE06 single point, 4 runs (164 atoms): 438 to 837 s each on 16 vCPUs (AMD EPYC, Intel Xeon)."]}